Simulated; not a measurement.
{"formula": "TlNiPuS3", "space_group": "Cmcm", "property": "plasma frequency and Fermi velocity", "method": {"name": "r²SCAN", "program": "The DFT code and BoltzTraP2 26.3.1", "known_error": "In our tests on 28 metals, its plasma frequencies missed the measured ones by 13% in the median and were mostly too high, most of all in the magnets Fe and FeSn, at 1.7 and 2.6 times the measured."}, "notes": ["BoltzTraP2 interpolated the bands from 344 irreducible k-points. The sums over the Fermi surface are at 300 K, without spin–orbit coupling. The plasma frequency is Drude's, unscreened. All electrons are taken to have one mean free path λ, which isn't calculated. Correlations that make electrons heavier are left out.", "In reality an actinide's 5f bands are much changed by spin–orbit coupling and by correlation, which are left out, so these figures are only a rough guide wherever those bands reach the Fermi level.", "These are the figures of the magnetic order that is given, and can change much with that order.", "The remaining notes are on the crystal's structure and ground state.", "A partly filled 5f shell has several states in r²SCAN, and a calculation can end in one that is up to 0.1 eV per atom above the lowest, with another gap and another ranking of the magnetic orders.", "r²SCAN puts the filled 5f levels of plutonium too high and the empty ones too low, which can close a gap, and then makes its magnetic order unreliable.", "The ground state's two gaps alone don't show whether spin–orbit coupling has inverted the bands.", "Without a U, r²SCAN can turn an insulating sulfide or selenide with moments into a metal, as r²SCAN did GaV₄S₈ in our tests, though most such metals had no gap in HSE06 either.", "r²SCAN can give a metal moments that are too large, or that the real one lacks, and can choose the wrong order."], "caution": "Some of these results are doubtful; see the notes after them.", "structure": {"cell": {"a": 3.942, "b": 13.886, "c": 10.379}, "sites": [["Tl", "4c", 0, 0.2546, 0.25], ["Ni", "4c", 0, 0.537, 0.25], ["Pu", "4a", 0, 0, 0], ["S", "4c", 0, 0.9491, 0.25], ["S", "8f", 0, 0.3759, 0.5664]], "relaxed_in": "r²SCAN", "starting_structure": "a calculated one from the Alexandria database"}, "values": {"plasma_frequency_eV": 0.39, "rms_fermi_velocity_1e5_m_per_s": 0.75, "resistivity_times_mean_free_path_1e-16_ohm_m2": 289, "lowest_plasma_frequency_eV": 0.12, "highest_plasma_frequency_eV": 0.62, "resistivity_times_mean_free_path_along_best_axis_1e-16_ohm_m2": 121, "resistivity_times_mean_free_path_along_worst_axis_1e-16_ohm_m2": null, "spin_polarisation_of_current_percent": 100}, "ground_state": {"method": "r²SCAN", "program": "dft", "energy_above_hull_meV_per_atom": 19, "magnetic_order": "ferrimagnetic"}, "notes_on_the_results": {"notes": ["The plasma frequency is 0.62 eV along a, 0.23 along c and 0.12 along b, with a root mean square of 0.39.", "The resistivity times λ is 121 × 10⁻¹⁶ Ω m² along a, 587 along c and 2200 along b, with a harmonic mean of 289. A product of over 999 isn't given as a value, since it is only rough, and the k-mesh's noise can make it far too low.", "The mean plasma frequency is 0.39 eV for the majority spin and 0.00 eV for the minority spin, which add in squares. In these sums the two spins have 0.24 and 0.00 states per eV and atom. With one relaxation time, the current's spin polarisation is 100%, in favour of the majority spin.", "A plasma frequency under 0.2 eV may be mostly the k-mesh's noise.", "In this method it has few carriers, whose number rests on a slight overlap of the bands, so these figures are only rough.", "The remaining notes are on the crystal's structure and ground state.", "The ground state's moments on plutonium are the spins alone, without the orbital moments that spin–orbit coupling brings. The real moments on plutonium, and their order, may be quite different, or they may vanish."]}, "run_times": {"this_property": ["r²SCAN single point with band energies, 5 runs (12 atoms, 320 k-points, spin-polarised): from 2.1 min (bands at 66 k-points) to 4.0 min (bands at 320 k-points) on 16 vCPUs (Intel Xeon), summing to 16 min.", "BoltzTraP2, band interpolation and Boltzmann transport, 3 runs (12 atoms, 11 bands): from 4 s (144 irreducible k-points) to 5 s (66 irreducible k-points) on 4 vCPUs (AMD EPYC), summing to 13 s.", "Together these used 4.3 vCPU-hours."]}}